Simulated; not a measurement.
{"formula": "Mn3Cr3S8", "space_group": "R-3m", "property": "plasma frequency and Fermi velocity", "method": {"name": "r²SCAN", "program": "The DFT code and BoltzTraP2 26.3.1", "known_error": "In our tests on 28 metals, its plasma frequencies missed the measured ones by 13% in the median and were mostly too high, most of all in the magnets Fe and FeSn, at 1.7 and 2.6 times the measured."}, "notes": ["BoltzTraP2 interpolated the bands from 85 irreducible k-points. The sums over the Fermi surface are at 300 K, without spin–orbit coupling. The plasma frequency is Drude's, unscreened. All electrons are taken to have one mean free path λ, which isn't calculated. Correlations that make electrons heavier are left out.", "These are the figures of the magnetic order that is given, and can change much with that order.", "The remaining notes are on the crystal's structure and ground state.", "Without a U, r²SCAN can turn an insulating sulfide or selenide with moments into a metal, as r²SCAN did GaV₄S₈ in our tests, though most such metals had no gap in HSE06 either.", "r²SCAN can give a metal moments that are too large, or that the real one lacks, and can choose the wrong order."], "caution": "Some of these results are doubtful; see the notes after them.", "structure": {"cell": {"a": 7.158, "c": 17.543}, "sites": [["Mn", "3a", 0, 0, 0], ["Mn", "6c", 0, 0, 0.3757], ["Cr", "9d", 0.5, 0, 0.5], ["S", "6c", 0, 0, 0.2392], ["S", "18h", 0.1534, 0.8466, 0.0886]], "relaxed_in": "r²SCAN", "starting_structure": "a calculated one from the Alexandria database"}, "values": {"plasma_frequency_eV": 1.23, "rms_fermi_velocity_1e5_m_per_s": 2.02, "resistivity_times_mean_free_path_1e-16_ohm_m2": 75.3, "lowest_plasma_frequency_eV": 1.12, "highest_plasma_frequency_eV": 1.42, "resistivity_times_mean_free_path_along_best_axis_1e-16_ohm_m2": 59.4, "resistivity_times_mean_free_path_along_worst_axis_1e-16_ohm_m2": 87.0, "spin_polarisation_of_current_percent": 100}, "ground_state": {"method": "r²SCAN", "program": "dft", "energy_above_hull_meV_per_atom": 12, "magnetic_order": "ferrimagnetic", "kind_of_order_is_decided_in_this_method": false}, "notes_on_the_results": {"notes": ["The plasma frequency is 1.12 eV in the ab plane and 1.42 along c, with a root mean square of 1.23.", "The resistivity times λ is 87.0 × 10⁻¹⁶ Ω m² in the ab plane and 59.4 along c, with a harmonic mean of 75.3.", "The mean plasma frequency is 1.23 eV for the majority spin and 0.00 eV for the minority spin, which add in squares. In these sums the two spins have 0.26 and 0.00 states per eV and atom. With one relaxation time, the current's spin polarisation is 100%, in favour of the majority spin.", "In this method it has few carriers, whose number rests on a slight overlap of the bands, so these figures are only rough.", "The remaining notes are on the crystal's structure and ground state.", "The magnetic order is undecided, since the lowest states are too close to rank with confidence.", "The Mn ions lie on a symmetry axis and, by a rough count from the net moment, may have their d level partly filled, and no run started from a Jahn–Teller distortion that alternates from ion to ion. So r²SCAN could have missed a gap that needs such a distortion, or an order of the orbitals or charges.", "In its magnetic order, a distortion shifts atoms by up to 0.03 Å, which is averaged out in the structure that is given."]}, "run_times": {"this_property": ["r²SCAN single point with band energies, 3 runs (14 atoms, 392 k-points, spin-polarised): from 30 s (bands at 44 k-points) to 87 s (bands at 320 k-points) on 16 vCPUs (AMD EPYC), summing to 2.5 min.", "BoltzTraP2, band interpolation and Boltzmann transport, 2 runs (14 atoms, 2 bands): 2 s (44 irreducible k-points) and 3 s (85 irreducible k-points) on 4 vCPUs (Intel Xeon).", "Together these used 41 vCPU-minutes."]}}